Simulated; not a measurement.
{"formula": "Co3Sn2S2", "space_group": "R-3m", "property": "electric field gradients and quadrupole couplings", "method": {"name": "r²SCAN", "program": "dft", "known_error": "In our tests on 74 crystals, none a known magnet or with a U, 83 quadrupole couplings lay typically 10% from the measured ones, but small ones can be far off, and in four salts with nearly degenerate d orbitals Fe's Mössbauer splittings were mostly 1.6 to 3 times too large."}, "notes": ["The gradients are for atoms at rest. Vzz is the tensor's principal value of largest size. A coupling is the size of eQVzz/h, for the isotope's tabulated quadrupole moment Q (Stone, IAEA, INDC(NDS)-0833, 2021). A site's number counts its element's sites in the structure's order.", "Spin–orbit coupling is left out, which can move the gradients at and beside Sn. In our tests it moved some heavy elements' by next to nothing, and Bi's in Bi₂Se₃ by over half.", "The gradients are those of the magnetic state, whose order, uneven filling of the orbitals or slight distortion can give a site a gradient or an asymmetry that the structure's symmetry forbids. Where it makes a site's atoms differ, the largest is given. An NQR line leaves out the hyperfine field of that order, which would split it.", "The remaining notes are on the crystal's structure and ground state.", "r²SCAN can give a metal moments that are too large, or that the real one lacks, and can choose the wrong order.", "r²SCAN puts the magnetic metals Cr, Fe and Co too low in energy beside many of their compounds, so this crystal's energy above the hull may be too high."], "caution": "Some of these results are doubtful; see the notes after them.", "structure": {"cell": {"a": 5.362, "c": 13.011}, "sites": [["Co", "9d", 0.5, 0, 0.5], ["Sn", "3a", 0, 0, 0], ["Sn", "3b", 0, 0, 0.5], ["S", "6c", 0, 0, 0.2804]], "relaxed_in": "r²SCAN", "starting_structure": "a measured one from the Crystallography Open Database"}, "values": {"sites": {"Co": {"Vzz_1e21_V_per_m2": 2.02, "asymmetry": 0.08, "Vzz_axis": "towards a neighbouring S", "isotope": "59Co", "quadrupole_coupling_size_MHz": 20.5, "highest_NQR_line_MHz": 4.4}, "Sn1": {"Vzz_1e21_V_per_m2": -30.0, "asymmetry": 0.0}, "Sn2": {"Vzz_1e21_V_per_m2": 36.8, "asymmetry": 0.0}, "S": {"Vzz_1e21_V_per_m2": -3.52, "asymmetry": 0.0, "isotope": "33S", "quadrupole_coupling_size_MHz": 5.9, "highest_NQR_line_MHz": 2.95}}}, "ground_state": {"method": "r²SCAN", "program": "dft", "energy_above_hull_meV_per_atom": 20, "magnetic_order": "ferromagnetic", "kind_of_order_is_decided_in_this_method": false}, "notes_on_the_results": {"notes": ["Among the atoms of Co, Vzz lies along 3 different directions.", "By Löwdin's projections, Co's d orbitals hold 8.00 electrons, and dxy + dx²−y² − (dxz + dyz)/2 − dz² is +0.33, with z along the axis of Vzz. These counts move charge from anions to cations, so they compare only between sites with like neighbours, and to about 0.03 electron. A positive imbalance makes Vzz more positive, but uneven p orbitals, which aren't counted, often outweigh it.", "At Sn1, Sn2 and S, a coarser mesh of k-points may change the gradient by up to a quarter, or by 0.04 × 10²¹ V/m² where it is small.", "The remaining notes are on the crystal's structure and ground state.", "The magnetic order is undecided, since the lowest states are too close to rank with confidence."]}, "run_times": {"this_property": ["r²SCAN single point with electric field gradients, 2 runs (7 atoms, spin-polarised): 16 s (12×12×12 k-mesh) and 33 s (16×16×16 k-mesh) on 16 vCPUs (AMD EPYC).", "r²SCAN single point (7 atoms, 1,024 k-points, spin-polarised): 50 s on 4 vCPUs (AMD EPYC).", "Together these used 16 vCPU-minutes."]}}